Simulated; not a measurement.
{"formula": "CuSCN", "space_group": "Pbca", "property": "relaxed structure and ground state", "method": {"name": "r²SCAN0", "program": "dft", "in_general": "The crystal is relaxed with density functional theory in a plane-wave PAW code, using r²SCAN0, a hybrid of r²SCAN with a quarter of exact exchange, with spin. DFT starts from a learned potential's guess (PET-MAD or PET-OMat) where that lies near the starting structure, and from the starting structure too where the guess goes far. A few collinear magnetic orders are tried wherever a moment survives, and the relaxation keeps the starting symmetry unless such an order lowers it. All this is at 0 K, for perfectly ordered crystals, without zero-point energy, spin–orbit coupling, a Hubbard U or long-range dispersion forces. Here r²SCAN relaxes each crystal first and searches its magnetic orders. r²SCAN0 then relaxes it again on a coarser k-mesh, and its energy is corrected to the usual mesh by the change that r²SCAN shows between the two. In HSE06, where we tested it, that leaves an error of about 2 meV per atom in an insulator, and up to 20 in a metal. Where both functionals give a crystal no moments and a gap of over 0.15 eV, and r²SCAN shows that the coarser mesh displaces its structure, that is corrected in the same way.", "caveats": ["r²SCAN0 is meant for wide gaps. In our tests, those that it put under 5 eV were 0.8 eV too wide on average."]}, "structure": {"cell": {"a": 6.66, "b": 10.975, "c": 7.246}, "sites": [["Cu", "8c", 0.1382, 0.1846, 0.1526], ["C", "8c", 0.1398, 0.5778, 0.7951], ["N", "8c", 0.1197, 0.018, 0.2328], ["S", "8c", 0.1728, 0.7162, 0.8815]], "relaxed_in": "r²SCAN0", "starting_structure": "a calculated one from the Materials Project", "before_relaxation": {"space_group": "Pbca", "cell": {"a": 6.659, "b": 11.005, "c": 7.223}, "sites": [["Cu", "8c", 0.1363, 0.1841, 0.1561], ["C", "8c", 0.1397, 0.5782, 0.7954], ["N", "8c", 0.118, 0.0194, 0.2319], ["S", "8c", 0.1738, 0.7165, 0.8825]]}}, "values": {"volume_Å3_per_atom": 16.55, "density_g_per_cm3": 3.05, "formation_energy_eV_per_atom": 0.091, "band_gap_eV": 4.66, "least_direct_gap_eV": 4.66, "magnetic_order": "none"}, "notes_on_the_results": {"notes": ["Relaxed CuSCN: space group Pbca, 32 atoms in the primitive cell, 16.55 Å³ per atom, 3.05 g/cm³", "Neighbours: Cu has 1 N at 1.92 Å and 3 S (2 at 2.35 and 1 at 2.36 Å) [CuNS₃ tetrahedron, angles 104 to 115°]. C has 1 N at 1.15 Å and 1 S at 1.66 Å (N–C–S 179°). N has 1 C at 1.15 Å and 1 Cu at 1.92 Å (C–N–Cu 168°). S has 1 C at 1.66 Å and 3 Cu (2 at 2.35 and 1 at 2.36 Å). The shortest Cu–Cu distance is 3.62 Å.", "Formation energy: 0.091 eV per atom, from fcc Cu (space group Fm-3m), graphite (space group P6_3/mmc), N₂ molecules and orthorhombic S₈ (space group Fddd).", "Magnetism: no moments.", "r²SCAN had relaxed the crystal to 16.12 Å³ per atom.", "Band gap (r²SCAN0): 4.66 eV, direct, at Γ. On this structure r²SCAN's gap is 2.69 eV, and direct. r²SCAN0 is meant for wide gaps. In our tests, those that it put under 5 eV were 0.8 eV too wide on average."]}, "run_times": {"this_calculation": ["The learned potential PET-MAD, first guess at the structure, which DFT may not use (32 atoms): 11 s on 4 vCPUs (Intel Xeon).", "r²SCAN single point, 3 runs (32 atoms): from 8 s (24 k-points, spin-polarised) to 10 s (72 k-points) on 16 vCPUs (AMD EPYC), summing to 26 s.", "r²SCAN single point (32 atoms, 12 k-points): 12 s on 4 vCPUs (AMD EPYC).", "r²SCAN relaxation (32 atoms, 24 k-points, 5 steps): 8 s on 16 vCPUs (AMD EPYC).", "r²SCAN0 relaxation (32 atoms, 12 k-points, 6 steps): 1.9 min on 16 vCPUs (AMD EPYC).", "r²SCAN single point with band energies, 2 runs (32 atoms, 24 k-points): 7 s (bands at 11 k-points) and 32 s (bands at 44 k-points) on 16 vCPUs.", "r²SCAN0 single point with band energies (32 atoms, 24 k-points, bands at 2 k-points): 57 s on 32 vCPUs (Intel Xeon).", "Together these used 82 vCPU-minutes."]}}